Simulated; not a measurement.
{"property": "adsorption energy", "adsorbate": "Sn(iPr)(NMe2)3", "adsorbate_name": "tris(dimethylamido)(isopropyl)tin", "adsorbate_formula": "C9H25N3Sn", "surface": "bare Cu(111)", "series": ["Adsorption of compounds of Sn on bare Cu(111), changing the ligands", "Adsorption of Sn(iPr)(NMe2)3 on the metals, nitrides and oxides that meet in selective deposition, changing the surface"], "definition": "The energy of the slab with one adsorbate, less those of the relaxed clean slab and the free adsorbate, so that a negative one means binding. It has no zero-point, thermal or spin–orbit term.", "method": "Plane-wave PAW DFT, with a dipole correction and Gaussian smearing of 0.2 eV, extrapolated to none. r²SCAN+rVV10 relaxed the slabs at a cutoff of 570 eV with a shifted 2×2 mesh, and their energies are single points with a shifted 3×3 mesh. rev-vdW-DF2 and vdW-DF2 each relaxed the lowest structure and its references again, with no search of its own (so a looser form may be lower in it) and with the slab scaled to its own lattice, at 510 eV (570 for vdW-DF2). The free adsorbate is in a box, at Γ with 0.01 eV of smearing, relaxed from a conformer that the learned potential OrbMol chose. The DFT code's cutoffs are the middle of a smooth edge, and its single points have its search for lower electronic states. The slab's runs have no spin.", "slab": "The slab was cut from the bulk crystal, with 4 atomic layers. The lowest 2 are held at the bulk's places. Its pattern was then repeated in a wider cell. Its cell has 108 Cu, and one adsorbate on one side, which is 0.67 per nm².", "search": "The learned potential PET-MAD with D3 and another learned potential proposed poses from 240 starts and 48 further moves. DFT took a few steps in 13 trials, and went on to relax 3. The search was for the whole molecule, and didn't look for its reactions, whose products may lie much lower. Starts were put in contact, so a barrier may lie between the gas and a structure here.", "known_errors": "Against 16 measured energies of NH₃ and small organic molecules on Cu, Ag, Au and Pt, r²SCAN+rVV10 failed our check. It missed them by 0.22 eV on average (31% of their mean), always binding too strongly, and changes between like cases by 0.22 eV (42%). The other methods' errors in the energies were 11% in rev-vdW-DF2, 34% in vdW-DF2 and 55% in RPBE (4 cases). None of those adsorbates had Sn. Against the RPA on its own structures, on Cu, Ru, Mo and TiN, r²SCAN+rVV10 bound molecules more strongly by 0.42 eV on average (44%, in 38 cases), and atoms and radicals by 0.45 eV (12%, in 17). rev-vdW-DF2 did so by 21% and 13%. In 70 random cases, two searches that were at least as thorough as this one differed by over 0.05 eV in five (by up to 1.2 eV, or about 50%), and in a sixth only one of them found a minimum with the molecule whole. So a lower structure is missed in a few per cent or more. In 25 cases, 1.3 to 2 times the area moved the energy by 0.02 eV on average (1%), and 0.19 at most. On ten metallic faces two more held layers moved CO's and O's energies by 0.06 eV on average (2%), and by 0.13 at most.", "doubts": ["Some of these results are doubtful; see the notes after them."], "adsorption_energy_eV": {"r²SCAN+rVV10": -2.29, "rev-vdW-DF2": -1.77, "vdW-DF2": null}, "why_null": {"vdW-DF2": "It didn't keep this form in that functional. It is split into C7H19N2Sn (bonded to the surface's Cu) and C2H6N (bonded to the surface's Cu). Within the adsorbate 1 Sn–N bond opened."}, "agreement": "The 2 functionals agree on the sign. They span 0.52 eV, or 23% of r²SCAN+rVV10's value.", "lower_product_from_another_start": {"about": "So in r²SCAN+rVV10 the whole adsorbate is at best metastable. The barrier to this wasn't calculated and may be high, and other products may lie lower.", "binding": "It is split into C7H19N2Sn (bonded to the surface's Cu) and C2H6N (bonded to the surface's Cu). Within the adsorbate 1 Sn–N bond opened.", "energy_from_the_same_zero_eV": {"r²SCAN+rVV10": -2.87, "rev-vdW-DF2": -2.31, "vdW-DF2": -1.49}}, "in_r²SCAN+rVV10": {"geometry": {"about": "A bond here is a distance within 0.4 Å of the sum of two covalent radii, or 0.3 Å with H.", "binding": "2 of its N are each bonded to 1 Cu of the surface; its Sn is bonded to 2 Cu of the surface.", "bonds_to_the_surface": {"adsorbate N (which had bonds to 2 C and 1 Sn) to surface Cu": {"ang": [2.0, 2.02], "bond_index_ICOBI": [0.28, 0.27]}, "adsorbate Sn (which had bonds to 1 C and 3 N) to surface Cu": {"ang": [2.69, 2.74], "bond_index_ICOBI": [0.25, 0.25]}}, "height_of_its_lowest_N_over_the_outermost_Cu_ang": 2.18, "its_most_changed_bonds_free_and_adsorbed_ang": {"Sn–N": [[2.043, 2.513], [2.029, 2.368], [2.043, 2.073]], "Sn–C": [[2.169, 2.225]], "C–N": [[1.447, 1.462], [1.447, 1.459], [1.449, 1.439], [1.447, 1.455]]}, "largest_move_in_the_slab_but_for_H_ang": {"Cu": 0.21}, "shortest_distance_to_its_periodic_images_ang": 4.71}, "parts_of_the_energy_eV": {"straining_the_slab": 0.22, "straining_the_adsorbate": 3.09, "between_its_periodic_images_without_the_slab": -0.01, "joining_the_two_in_those_shapes": -5.59}, "rVV10's_term_within_the_whole_eV": -1.18, "bader_charges_e": {"net_on_the_adsorbate's_atoms": -0.38, "at_its_closest_bonds_before_and_after": {"adsorbate N (which had bonds to 2 C and 1 Sn)": [-1.23, -1.12], "adsorbate Sn (which had bonds to 1 C and 3 N)": [1.97, 1.46], "surface Cu": [-0.03, 0.21]}}, "dipole_of_the_free_adsorbate_debye": 1.33, "work_function_clean_and_covered_eV": [4.94, 4.1], "d_band_centre_of_the_clean_site_from_the_fermi_level_eV": {"Cu": -2.6}, "other_relaxed_structures": [{"binding": "2 of its N are each bonded to 1 Cu of the surface.", "closest_bonds": ["adsorbate N (which had bonds to 2 C and 1 Sn) to surface Cu, 2.14 Å", "adsorbate N (which had bonds to 2 C and 1 Sn) to surface Cu, 2.20 Å"], "energy_from_the_same_zero_eV": -1.92}], "structure": {"about": "In Å, from the slab's nearest atom, with z along the outward normal.", "cell_ang": [[13.081, 0.0, 0.0], [-6.541, 11.329, 0.0], [0.0, 0.0, 30.0]], "adsorbate": ["Sn 1.08 1.98 2.21", "C 0.10 3.38 4.88", "C -0.47 2.60 3.69", "C -1.71 3.27 3.13", "H 0.06 4.45 4.69", "H -0.51 3.19 5.77", "H 1.13 3.12 5.13", "H -0.75 1.60 4.04", "H -1.48 4.26 2.72", "H -2.46 3.40 3.92", "H -2.17 2.70 2.33", "C 1.60 5.17 2.53", "N 2.30 4.00 2.01", "C 3.63 3.98 2.61", "H 1.66 5.21 3.62", "H 2.04 6.11 2.15", "H 0.54 5.16 2.23", "H 3.57 3.87 3.70", "H 4.23 3.16 2.22", "H 4.17 4.92 2.40", "C 3.79 0.68 3.09", "N 2.49 1.16 3.49", "C 2.10 0.59 4.75", "H 3.84 -0.42 3.02", "H 4.57 0.99 3.81", "H 4.08 1.07 2.11", "H 1.05 0.77 4.97", "H 2.69 1.01 5.58", "H 2.26 -0.50 4.78", "C 0.73 -1.34 2.49", "N -0.08 -0.24 1.98", "C -1.41 -0.36 2.55", "H 1.78 -1.23 2.19", "H 0.37 -2.32 2.12", "H 0.69 -1.39 3.59", "H -1.38 -0.42 3.65", "H -2.04 0.49 2.26", "H -1.93 -1.28 2.21"], "nearest_atoms_of_the_slab": ["Cu 0.00 0.00 0.00", "Cu 2.25 3.86 -0.01", "Cu 0.03 -2.52 -0.23", "Cu 2.22 6.38 -0.23", "Cu -2.19 -1.23 -0.23", "Cu 2.24 -1.24 -0.24", "Cu 0.00 5.09 -0.23", "Cu 4.42 2.54 -0.24", "Cu 4.39 0.04 -0.21", "Cu -2.18 1.31 -0.24", "Cu 4.42 5.10 -0.23", "Cu 0.03 2.56 -0.20", "Cu 2.20 1.31 -0.19", "Cu -2.15 3.82 -0.21", "Cu 2.22 -3.75 -0.22", "Cu -4.34 2.56 -0.21", "Cu 6.58 1.30 -0.21", "Cu -4.35 0.04 -0.22", "Cu 6.58 3.82 -0.22", "Cu 0.02 7.61 -0.22", "Cu -2.15 -3.73 -0.21", "Cu 0.04 -5.00 -0.21", "Cu -4.35 -2.47 -0.21", "Cu -2.15 6.34 -0.21", "Cu 4.40 -2.48 -0.21"]}}, "as_the_other_functionals_relaxed_it": {"rev-vdW-DF2": {"lattice_longer_by_percent": 1.3, "bond_from_its_N_to_Cu_ang": 2.01}}, "orbital_levels_from_the_vacuum_eV": {"about": "An empty level within 1.2 eV of the vacuum is left out.", "r²SCAN+rVV10": {"free_adsorbate": {"highest_filled": -4.55}}}, "notes_on_the_results": {"doubts": ["It counts as whole, but has 1 Sn–N bond stretched by over 18%, and so has gone part of the way to a reaction."]}, "runs_below": "They are those on the slab with its adsorbate, and any that ran out of memory. The references' had like inputs, and are left out with their warnings. The first steps were stopped after six on purpose, which the DFT code can call a failure.", "run_times": ["run in the DFT code that needed more memory, 3 runs: 39 to 184 s each on 8 vCPUs (AMD EPYC).", "relaxations with a learned potential, and not DFT (146 atoms): 47 s on one shared H100.", "search for poses with the learned potential PET-MAD-S 1.6.0 and D3 (146 atoms): 1,598 s on 16 vCPUs (Intel Xeon).", "r²SCAN+rVV10 first steps from several poses in the DFT code, 4 runs (146 atoms): 1,691 to 3,330 s each on 8 vCPUs (AMD EPYC).", "r²SCAN+rVV10 relaxation, 3 runs (146 atoms): 323 to 2,414 s each on 8 vCPUs (AMD EPYC).", "r²SCAN+rVV10 single point, 3 runs (146 atoms): 659 to 1,534 s each on 16 vCPUs (AMD EPYC, Intel Xeon).", "rev-vdW-DF2 relaxation, 2 runs (146 atoms): 1,251 to 1,797 s each on 8 vCPUs (AMD EPYC).", "rev-vdW-DF2 single point, 2 runs (146 atoms): 106 to 124 s each on 32 vCPUs (AMD EPYC, Intel Xeon).", "vdW-DF2 relaxation, 2 runs (146 atoms): 792 to 1,004 s each on 16 vCPUs (AMD EPYC).", "vdW-DF2 single point, 2 runs (146 atoms): 104 to 160 s each on 32 vCPUs (AMD EPYC, Intel Xeon)."]}